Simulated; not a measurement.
{"formula": "ZrNiRh2", "space_group": "P4/mmm", "property": "orbital make-up of the electronic states", "method": {"name": "r²SCAN, with Löwdin's projections of the states", "program": "our DFT code", "known_error": "In our tests on 61 crystals, our DFT code and VASP agreed within 0.05 eV on a centre and 1 point on a share nine times in ten, but another choice of orbitals often changes a share by 10 to 60% of itself, and typically moves a centre by 0.1 eV, or by 0.3 for an early metal's d and 0.7 for a metal's p."}, "notes": ["Our DFT code projects the states on free atoms' orbitals, made orthogonal by Löwdin's method, and our own script averages over energy, so counts and shares are approximate.", "A shell's centre is the mean energy of the middle 80% of its filled states, over all its element's atoms, and its marks are the means around their 10% and 90% points. Its count includes its share of the bonds, so a formally empty shell has one too.", "Energies are from the Fermi level, and states are counted down to −12 eV, or −17 for Zr 4d. A shell may have gaps between its marks, so its centre is a mean and needn't be a level. Weight in a distant band can pull a mark far out, and the centre too.", "Densities of states are of both spins, and are converged to about 5%, except beside narrow peaks and in dips. Those at the Fermi level are averaged over about 0.1 eV, so beside a steep edge they take in its tail.", "The rest of the states lies in shells that aren't named, such as most elements' outer s, or in no orbital, as between the atoms. Most metals' empty p shells aren't projected on, so their neighbours' counts and shares take in part of that weight.", "The remaining notes are on the crystal's structure and ground state.", "r²SCAN can give a metal moments that are too large, or that the real one lacks, and can choose the wrong order."], "values": {"filled_shells": {"Zr 4d": {"electrons_per_atom": 3.0, "centre_eV": -2.89, "lower_mark_eV": -4.7, "upper_mark_eV": -0.6}, "Ni 3d": {"electrons_per_atom": 8.7, "centre_eV": -1.75, "lower_mark_eV": -3.5, "upper_mark_eV": -0.6}, "Rh 4d": {"electrons_per_atom": 8.3, "centre_eV": -2.57, "lower_mark_eV": -4.4, "upper_mark_eV": -0.7}}, "states_at_the_fermi_level_per_eV_per_atom": 0.69, "mean_states_per_eV_per_atom_in_ranges_from_the_fermi_level": {"−1.5 to 0 eV": 1.59, "−0.3 to 0 eV": 1.11, "0 to 0.3 eV": 0.5, "0 to 1.5 eV": 0.33}, "shares_at_the_fermi_level_percent": {"Rh 4d": 45, "Ni 3d": 22, "Zr 4d": 15, "the rest": 17}, "states_at_the_fermi_level_per_eV_per_atom_of_its_element": {"Zr 4d": 0.42, "Ni 3d": 0.62, "Rh 4d": 0.63}}, "structure": {"cell": {"a": 3.93, "c": 3.761}, "sites": [["Zr", "1a", 0, 0, 0], ["Ni", "1c", 0.5, 0.5, 0], ["Rh", "2e", 0, 0.5, 0.5]], "relaxed_in": "r²SCAN", "starting_structure": "a calculated one from the Alexandria database"}, "ground_state": {"method": "r²SCAN", "program": "our DFT code", "energy_above_hull_meV_per_atom": 0, "magnetic_order": "ferromagnetic"}, "notes_on_the_results": {"notes": ["Within 1.5 eV of the Fermi level the density of states, per eV and atom and averaged over about 0.1 eV, is highest (2.37) at −1.40 eV. It stays above half of that from −2.73 to −0.18 eV, which reaches beyond those 1.5 eV. Within 1.5 eV of the Fermi level it is lowest (0.078) at +1.25 eV."]}, "run_times": {"this_property": ["Our DFT code, r²SCAN single point with density of states (4 atoms, 810 k-points, 5,202-point k-mesh for the density of states, spin-polarised): 57 s on 4 vCPUs (AMD EPYC)."]}}